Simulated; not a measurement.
{"formula": "RbNbCl6", "space_group": "C2/c", "property": "refractive index and optical absorption", "method": {"name": "r²SCAN+rVV10 by independent particles, moved to HSE06's gap, without excitons, local fields, phonons or spin–orbit coupling", "program": "dft", "known_error": "In our tests on 54 crystals with direct gaps over 1.2 eV, it missed the refractive index measured below the gap by 3% on average, while Abbe numbers were about a quarter too high, and absorption near the edge was often only half the measured."}, "notes": ["The onsets share the error of HSE06's gap. We have no test on such crystals, and in our tests on other compounds of early transition metals HSE06 was usually wider than the measured gap, mostly an edge of absorption, by 0.4 to 1.0 eV.", "Coordinates of k are in the reciprocal axes of the conventional cell.", "The remaining notes are on the crystal's structure and ground state.", "The gap of a halide in r²SCAN+rVV10 is typically 25 to 35% too narrow, by our tests."], "values": {"refractive_index_at_long_wavelengths": 2.04, "electronic_permittivity": 4.15, "refractive_index_at_589_nm": 2.16, "refractive_index_at_589_nm_by_polarisation": {"perpendicular to the ab plane": 2.14, "along b": 2.16, "along a": 2.18}, "birefringence_at_long_wavelengths": 0.022, "birefringence_at_589_nm": 0.038, "abbe_number": 9.6, "onset_of_direct_absorption_at_1_per_μm_eV": 3.39, "onset_above_band_gap_eV": 0.08, "onset_of_direct_absorption_at_10_per_μm_eV": 3.49, "direct_absorption_at_589_nm_per_μm": 0, "efficiency_of_an_ideal_solar_cell_0.5_μm_thick_by_direct_absorption_percent": 1.8}, "structure": {"cell": {"a": 11.845, "b": 6.134, "c": 11.961, "beta": 101.54}, "sites": [["Rb", "4e", 0, 0.0978, 0.25], ["Nb", "4c", 0.25, 0.25, 0], ["Cl", "8f", 0.0775, 0.4018, 0.8945], ["Cl", "8f", 0.1464, 0.0632, 0.535], ["Cl", "8f", 0.2141, 0.4133, 0.1686]], "relaxed_in": "r²SCAN+rVV10", "starting_structure": "a calculated one from the Materials Project"}, "ground_state": {"method": "r²SCAN+rVV10", "program": "dft", "energy_above_hull_meV_per_atom": 0, "magnetic_order": "none"}, "notes_on_the_results": {"notes": ["Every transition is moved up by 0.83 eV, which makes the least direct gap 3.32 eV, as in HSE06. That is also its band gap, to within 0.02 eV.", "The transition across r²SCAN+rVV10's least direct gap, at the zone-boundary point k = (0.5, 0.5, −0.5), is forbidden or nearly so: its Kane energy 2|p|²/m is under 0.01 eV. The first transition at that point whose mean Kane energy is 1 eV or more lies 0.51 eV higher.", "The polarisations' onsets lie close together: their spread, from where one reaches 1 per μm to where all do, is 0.04 eV.", "Up to 10 eV, the mean ε₂, smoothed by 0.1 eV, has peaks of 7.2 at 4.1 eV, 0.68 at 5.6 eV, 4.3 at 7.0 eV and 4.0 at 8.2 eV."]}, "run_times": {"this_property": ["HSE06 single point with band energies (16 atoms, 24 k-points, bands at 5 k-points): 27 s on 16 vCPUs (AMD EPYC).", "r²SCAN+rVV10 single point with independent-particle optics (16 atoms, 50 k-points, 151 bands, k·p interpolation between the k-points): 2.0 min on 4 vCPUs (Intel Xeon).", "r²SCAN+rVV10 single point with independent-particle optics (16 atoms, 50 k-points, 1 k-point for the optics, 39 empty bands): 36 s on 16 vCPUs (Intel Xeon).", "Together these used 25 vCPU-minutes."]}}